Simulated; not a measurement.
{"formula": "Pb4Zr3TiO12", "space_group": "Cm", "property": "piezoelectric response", "method": {"name": "r²SCAN, from the Berry phases and stresses of strained cells, the Born charges and the vibrations at Γ, at 0 K", "program": "dft", "known_error": "In our tests of r²SCAN on three crystals like wurtzite, d₃₃ was 2 to 20% from the measured one, and a soft crystal's coefficients, or those whose electrons' and atoms' parts largely cancel, can be much further off."}, "notes": ["The coefficients are the independent ones of one domain, in Voigt's notation, with x along a and y in the plane of a and b. e is for a held strain, and d for a free crystal.", "The values leave out spin–orbit coupling.", "The remaining notes are on the crystal's structure and ground state.", "In a wide-gap oxide of Ti, V, Nb, Ta, Mo or W, the gap in r²SCAN is typically 0 to 15% below the measured edge of absorption, by our tests.", "With spin–orbit coupling a gap in r²SCAN is usually too narrow, so it needn't be nearer the real one than the gap without."], "structure": {"cell": {"a": 11.717, "b": 11.62, "c": 4.187, "beta": 91.04}, "sites": [["Pb", "2a", 0, 0, 0], ["Pb", "2a", 0.4882, 0, 0.0007], ["Pb", "4b", 0.2388, 0.2431, 0.9941], ["Zr", "2a", 0.7169, 0, 0.5518], ["Zr", "4b", 0.4684, 0.2524, 0.5506], ["Ti", "2a", 0.2217, 0, 0.5313], ["O", "2a", 0.2031, 0, 0.1003], ["O", "2a", 0.697, 0, 0.0725], ["O", "4b", 0.0772, 0.3811, 0.5991], ["O", "4b", 0.085, 0.1171, 0.6028], ["O", "4b", 0.324, 0.1224, 0.5955], ["O", "4b", 0.3277, 0.3656, 0.5997], ["O", "4b", 0.4475, 0.2468, 0.0699]], "relaxed_in": "r²SCAN", "starting_structure": "a calculated one from the Open Quantum Materials Database"}, "values": {"largest_longitudinal_e_C_per_m2": 5.08, "largest_longitudinal_d_pC_per_N": 75.3, "largest_shear_d_pC_per_N": 170, "size_of_hydrostatic_d_pC_per_N": 13.5, "largest_longitudinal_g_mV_m_per_N": 97.1, "largest_thickness_coupling_k2_percent": 27.0, "largest_shear_thickness_coupling_k2_percent": 55.3, "largest_clamped_film_e31f_C_per_m2": 6.29, "largest_harvesting_figure_GPa": 54.0, "e_C_per_m2": {"e11": 3.76, "e12": 1.94, "e13": -1.77, "e15": 0.44, "e24": -2.2, "e26": 4.3, "e31": 2.03, "e32": 0.05, "e33": -4.69, "e35": 0.72}, "d_pC_per_N": {"d11": 43.9, "d12": 15.8, "d13": -51.8, "d15": 15.0, "d24": -75.9, "d26": 152, "d31": 46.3, "d32": 15.4, "d33": -72.7, "d35": 25.3}, "elastic_constants_GPa": {"C11": 183, "C12": 72.5, "C13": 107, "C22": 238, "C23": 99.6, "C33": 161, "C44": 60.4, "C55": 68.5, "C66": 36.1, "C15": 8.1, "C25": 10.7, "C35": 21.4, "C46": 15.7}}, "ground_state": {"method": "r²SCAN", "program": "dft", "energy_above_hull_meV_per_atom": 34, "magnetic_order": "none"}, "notes_on_the_results": {"notes": ["The longitudinal e is largest in size along (x, y, z) = (−0.71, −0.71, 0.05), at −5.08 C/m². Of that, +0.35 comes from the electrons with the atoms held, and −5.43 from the atoms' shifts.", "A plate's most nearly longitudinal thickness vibration has a coupling k² of up to 27.0%, with the plate's normal along (x, y, z) = (−0.18, 0.00, 0.98). Along it, the static permittivity with the cell held is 38.0, and the stiffness against stretching is 151 GPa. A shear thickness vibration's k² is up to 55.3%, with the normal along (x, y, z) = (0.15, 0.95, 0.27). Its motion is along (x, y, z) = (0.86, 0.01, −0.50), with an e of 4.76 C/m² in size and a stiffness at zero field of 29.3 GPa. The static permittivity along that normal is 70.7.", "In a film that its substrate holds in the plane, the transverse coefficient e₃₁,f, which is the charge on its faces for a stretch in the plane, is up to 6.29 C/m² in size, with the film's normal along (x, y, z) = (−0.39, 0.89, 0.22). With that normal, e₃₁,f is +6.29 C/m² for a stretch along (x, y, z) = (0.75, 0.45, −0.48), against +1.86 for one across that. Of the +6.29, −0.37 comes from the electrons with the atoms held, and +6.66 from the atoms' shifts, to which the vibration at 84 cm⁻¹ (43% O, 37% Pb and 18% Zr, by kinetic energy) gives +3.34. The harvesting figure e₃₁,f²/ε is up to 54.0 GPa, with the normal along (x, y, z) = (−0.42, 0.77, 0.47), where e₃₁,f is 5.75 C/m² in size and the film's relative permittivity is 69.3.", "In size, the largest longitudinal d is 75.3 pC/N, along (x, y, z) = (0.67, 0.74, 0.00). The largest voltage coefficient g of a plate with electrodes on its faces, which is d over the free crystal's permittivity, both along its normal, is 97.1 mV m/N, along (x, y, z) = (−0.30, 0.00, 0.96). The largest shear coefficient of any cut is 170 pC/N in size, with the field along b, and the shear in a plane that contains the field. The hydrostatic coefficient, which is the polarisation that an equal pressure on all sides gives, is 13.5 pC/N in size."]}, "run_times": {"this_property": ["r²SCAN DFPT Γ-point phonons, permittivity and Born charges with their ground state (20 atoms, 40 k-points, further k-points of its own for the field's response): 85 s on 16 vCPUs (AMD EPYC).", "r²SCAN single point with Berry-phase polarisation, 6 runs (20 atoms, 54 k-points): 76 s to 1.8 min each on 4 vCPUs (AMD EPYC), summing to 8.5 min.", "r²SCAN single point with Berry-phase polarisation, 3 runs (20 atoms, 54 k-points): 37 to 43 s each on 16 vCPUs (AMD EPYC), summing to 2.0 min.", "Together these used 89 vCPU-minutes."]}}